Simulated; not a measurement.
{"material": "LaPd₅ on Ge(110)", "family": "metallic compounds on silicon and germanium", "design": {"semiconductor": "Ge", "face": "(110)", "contact": "LaPd5"}, "name": "LaPd₅ on Ge(110)", "semiconductor": "Ge", "semiconductor_face": "(110)", "contact": "LaPd5", "contact_structure": "relaxed from COD 1522597", "contact_space_group": "P6/mmm", "spin": "none, so any magnetic order is left out", "terminating_element": null, "segregated_element": null, "method": "Periodic cells of alternating semiconductor and contact, each with two interfaces and its own orientation of the contact, which takes the strain. The learned potential PET-MAD chose each cell's endings and arrangement. Our DFT code then relaxed all but the semiconductor's middle in r²SCAN (PAW, 480 eV). A barrier joins r²SCAN's Fermi level to the bulk's HSE06 band edges through the electrostatic potential in that middle, with spin–orbit coupling in the valence edge. It and the interface energy are means of the cell's two interfaces. The interface energy is against the bulk semiconductor and the strained contact, whose strain energy is the learned potential's, at the chemical potentials given, which are in the middle of any range that is left free, and against the pure element for any added atoms. That with no reservoir has each cell at the potentials that favour it least, of those that the two crystals allow. A relaxation has settled once its forces are under 0.12 eV/Å and the next step promises under 0.03 eV, or once they are under 0.35 eV/Å and two steps have gained under 0.03 eV.", "check_against_measurements": {"summary": "This method failed its comparison with measurements on such contacts. Against published barriers of 12 compound contacts on Si and Ge, half of them sputtered nitrides and most with one reading, it was 0.30 eV off (root mean square). The difference between two contacts was 0.36 eV off, which is worse than the 0.26 eV of predicting none, and had the right sign in only 7 of 18 pairs that differ by 0.2 eV or more. Three of the nitrides, including the worst miss, had an amorphous layer at the interface, which the calculation lacks, but it fails without them too. SiGe and interface energies are unchecked. So these values are this method's, and aren't known to be a real contact's.", "properties": {}}, "known_limit": "In the comparison with measurements, six of the seven contacts on Ge whose electron barriers were calculated under 0.35 eV measure 0.49 to 0.60 eV. So a low calculated electron barrier on Ge, or a high one for holes, is probably not a real contact's.", "notes": ["every interface is clean and at 0 K; the search lets the outer 3 to 4 Å of each crystal mix, which for a reactive metal can take up most or all of the contact, as that may be only 11 Å thick", "the search is short and can miss the lowest arrangement, and the barriers have no image lowering or band bending", "the k-mesh is shifted to leave out the zone's centre, so states at a band's very edge aren't sampled; a negative barrier means that the Fermi level lies in the band, and its size is rough", "VASP supplied the band edges' small steps from the k-mesh to the true extrema, and the spin–orbit shift"], "caution": "Some of these results are doubtful; see the notes after them.", "electron_barrier_eV": 0.69, "hole_barrier_eV": -0.04, "hse06_band_gap_eV": 0.65, "interface_energy_J_per_m2": -0.65, "interface_energy_with_no_reservoir_J_per_m2": -0.14, "values_are": "means over the cells", "cells_without_a_result": 0, "barrier_standard_error_eV": 0.1, "barrier_standard_error_is": "from the 0.14 eV by which such a contact's cells usually scatter", "chemical_potentials_against_the_elements_eV": {"Ge": 0.0, "La": -1.82, "Pd": -0.36}, "cells": [{"contact_face": "(11-21)", "contact_strains_percent": [0.8, -6.2], "area_angstrom2": 91.1, "formula": "Ge110La14Pd59", "electron_barrier_eV": 0.7, "hole_barrier_eV": -0.05, "interface_energy_J_per_m2": -0.64, "depth_of_the_deepest_atom_whose_bonding_differs_from_the_bulks_angstrom": 3.9, "k_mesh": [4, 2, 1], "largest_force_eV_per_angstrom": 0.093, "relaxation_settled": true, "thickest_mixed_layer_angstrom": 7.8, "contact_atoms": 73, "contact_atoms_over_3.6_angstrom_from_the_semiconductors": 18, "structure_from_the_learned_potential": {"lattice_angstrom": [[4.013, 5.676, 0.0], [-12.04, 5.676, 0.0], [-2.361, 4.802, 41.009]], "species": ["La", "La", "Ge", "Pd", "Pd", "Pd", "Pd", "Pd", "Pd", "Pd", "Ge", "Ge", "La", "Ge", "Ge", "Ge", "Pd", "La", "Pd", "Pd", "Pd", "Pd", "Pd", "Ge", "Ge", "Ge", "Pd", "Pd", "Ge", "Ge", "Pd", "Ge", "La", "Ge", "Pd", "Ge", "Pd", "Ge", "Ge", "Ge", "Ge", "Ge", "Ge", "Ge", "Ge", "Ge", "Ge", "Ge", "Ge", "Ge", "Ge", "Ge", "Ge", "Ge", "Ge", "Ge", "Ge", "Ge", "Ge", "Ge", "Ge", "Ge", "Ge", "Ge", "Ge", "Ge", "Ge", "Ge", "Ge", "Ge", "Ge", "Ge", "Ge", "Ge", "Ge", "Ge", "Ge", "Ge", "Ge", "Ge", "Ge", "Ge", "Ge", "Ge", "Ge", "Ge", "Ge", "Ge", "Ge", "Ge", "Ge", "Ge", "Ge", "Ge", "Ge", "Ge", "Ge", "Ge", "Ge", "Ge", "Ge", "Ge", "Ge", "Ge", "Ge", "Ge", "Ge", "Ge", "Ge", "Ge", "Ge", "Ge", "Ge", "Ge", "Ge", "Ge", "Ge", "Pd", "Ge", "Ge", "Ge", "Pd", "Ge", "Pd", "Pd", "Ge", "Ge", "La", "Pd", "Ge", "Ge", "Ge", "Pd", "Pd", "Pd", "Pd", "Pd", "Pd", "Ge", "Ge", "Ge", "Ge", "La", "Pd", "Ge", "La", "Ge", "Pd", "Pd", "Pd", "Ge", "Pd", "Pd", "Pd", "Pd", "La", "La", "Pd", "Pd", "Pd", "Pd", "La", "La", "Pd", "Pd", "Pd", "Pd", "Pd", "Pd", "Pd", "Pd", "Pd", "Pd", "La", "La", "Pd", "Pd", "Pd", "Pd", "Pd", "Pd", "Pd", "Pd"], "cartesian_positions_angstrom": [[-3.378, 3.886, -18.019], [-9.286, 6.649, -17.899], [-1.555, 6.7, -17.78], [-7.557, 9.296, -17.672], [-0.605, 2.41, -17.641], [1.786, 3.788, -17.605], [-4.889, 9.47, -17.467], [0.976, 6.672, -17.514], [-4.127, 6.737, -17.349], [-6.551, 5.379, -17.238], [-0.389, 4.651, -16.725], [-6.333, 7.697, -16.335], [3.312, 5.655, -15.764], [1.209, 2.48, -15.516], [-4.703, 5.123, -15.381], [-4.05, 2.197, -15.384], [-2.259, 5.765, -15.398], [-3.282, 8.704, -15.119], [-1.585, 2.932, -15.042], [-8.322, 8.532, -14.999], [0.608, 4.716, -14.455], [-9.543, 6.171, -14.246], [-6.587, 6.301, -14.199], [-6.837, 9.962, -13.466], [-2.51, 1.28, -13.276], [-1.782, 4.636, -13.198], [-0.966, 7.076, -13.144], [-3.961, 5.869, -13.029], [-5.253, 3.836, -12.587], [-8.105, 4.976, -12.542], [2.878, 4.691, -12.533], [-8.496, 7.903, -12.508], [0.322, 1.99, -12.498], [-5.747, 7.887, -12.406], [-3.279, 8.403, -11.946], [0.406, 4.89, -11.857], [-3.059, 3.272, -11.633], [3.855, 5.582, -10.264], [-3.896, 5.389, -10.166], [-9.999, 7.077, -10.104], [-8.026, 5.626, -10.083], [-5.903, 6.925, -10.085], [-2.116, 7.126, -10.136], [-1.947, 1.71, -9.991], [0.038, 6.018, -9.786], [-8.041, 9.942, -8.123], [-6.027, 8.464, -8.103], [-10.032, 8.487, -8.062], [-8.042, 4.222, -8.047], [-4.032, 4.216, -7.997], [-2.041, 8.481, -8.049], [0.044, 4.305, -8.008], [-1.964, 2.927, -7.919], [-6.02, 7.095, -6.02], [-2.007, 7.095, -6.02], [-10.033, 7.095, -6.02], [-2.007, 1.419, -6.02], [-8.027, 5.676, -6.02], [-4.013, 5.676, -6.02], [0.0, 0.0, -6.02], [0.0, 5.676, -6.02], [-8.027, 4.257, -4.013], [-4.013, 4.257, -4.013], [-8.027, 9.932, -4.013], [0.0, 4.257, -4.013], [-6.02, 8.514, -4.013], [-6.02, 2.838, -4.013], [2.007, 2.838, -4.013], [-2.007, 2.838, -4.013], [-6.02, 7.095, -2.007], [-2.007, 7.095, -2.007], [-10.033, 7.095, -2.007], [-2.007, 1.419, -2.007], [-8.027, 5.676, -2.007], [-4.013, 5.676, -2.007], [0.0, 0.0, -2.007], [0.0, 5.676, -2.007], [-8.027, 4.257, 0.0], [-4.013, 4.257, 0.0], [-8.027, 9.932, 0.0], [0.0, 4.257, 0.0], [-6.02, 8.514, 0.0], [-6.02, 2.838, 0.0], [2.007, 2.838, 0.0], [-2.007, 2.838, 0.0], [-6.02, 7.095, 2.007], [-2.007, 7.095, 2.007], [-10.033, 7.095, 2.007], [-2.007, 1.419, 2.007], [-8.027, 5.676, 2.007], [-4.013, 5.676, 2.007], [0.0, 0.0, 2.007], [0.0, 5.676, 2.007], [-8.027, 4.257, 4.013], [-4.013, 4.257, 4.013], [-8.027, 9.932, 4.013], [0.0, 4.257, 4.013], [-6.02, 8.514, 4.013], [-6.02, 2.838, 4.013], [2.007, 2.838, 4.013], [-2.007, 2.838, 4.013], [-6.02, 7.095, 6.02], [-2.007, 7.095, 6.02], [-10.033, 7.095, 6.02], [-2.007, 1.419, 6.02], [-8.027, 5.676, 6.02], [-4.013, 5.676, 6.02], [0.0, 0.0, 6.02], [0.0, 5.676, 6.02], [-8.0, 9.818, 7.983], [-4.29, 10.08, 8.032], [-3.875, 4.453, 8.107], [-0.002, 4.326, 8.121], [-1.97, 2.806, 8.188], [-2.098, 9.24, 8.755], [1.993, 2.739, 8.136], [-8.614, 6.31, 9.54], [-1.811, 6.876, 8.537], [-5.977, 8.314, 8.144], [3.896, 5.598, 9.985], [-3.996, 6.38, 9.682], [1.326, 4.789, 10.241], [-0.013, 6.809, 10.242], [-10.67, 7.505, 10.44], [-1.675, 1.829, 10.472], [-5.674, 11.0, 11.63], [-2.196, 9.622, 11.195], [-6.533, 7.804, 11.131], [-2.212, 7.03, 11.467], [-0.076, 3.423, 11.698], [-2.314, 4.53, 11.691], [-8.906, 10.065, 12.109], [-4.172, 8.984, 12.669], [-4.628, 5.647, 12.012], [0.059, 8.472, 12.141], [1.506, 6.145, 12.874], [-8.953, 7.624, 12.723], [-6.798, 9.608, 13.602], [-4.612, 11.124, 14.072], [-0.937, 6.543, 13.758], [-4.932, 6.99, 14.063], [0.47, 4.211, 14.041], [4.328, 6.776, 14.074], [-2.86, 5.039, 14.199], [-2.532, 2.58, 14.269], [-1.871, 9.483, 14.33], [-8.244, 8.136, 15.056], [1.703, 3.254, 16.046], [-6.799, 6.306, 15.88], [-1.007, 3.609, 16.001], [-4.227, 5.861, 16.359], [-1.94, 7.045, 16.095], [-9.565, 6.189, 16.269], [-3.671, 3.314, 16.356], [-7.814, 10.167, 16.319], [0.98, 6.042, 16.618], [-5.146, 8.961, 16.579], [-6.048, 4.036, 17.205], [0.021, 1.339, 17.101], [-3.313, 7.738, 18.479], [2.81, 5.018, 18.647], [-8.673, 7.929, 18.73], [-2.529, 4.995, 18.889], [-6.616, 11.096, 18.745], [-0.658, 7.911, 18.637], [-5.592, 6.355, 18.489], [0.469, 3.53, 18.576], [-3.964, 10.815, 18.64], [2.07, 7.941, 18.595], [-5.556, 8.803, 19.65], [0.581, 5.894, 19.786], [-6.918, 6.78, 20.926], [-0.875, 3.949, 21.067], [3.881, 6.899, 20.971], [-2.155, 9.64, 20.794], [1.791, 3.958, 21.091], [-4.257, 6.866, 20.936], [-5.208, 11.06, 21.112], [0.768, 8.226, 20.977], [-7.616, 9.808, 21.103], [-1.565, 6.839, 21.075], [-8.919, 7.832, 22.458], [-3.126, 4.865, 22.221]]}, "structure_relaxed_in_r2scan": {"lattice_angstrom": [[4.013, 5.676, 0.0], [-12.04, 5.676, 0.0], [-2.328, 4.87, 41.017]], "species": ["La", "La", "Ge", "Pd", "Pd", "Pd", "Pd", "Pd", "Pd", "Pd", "Ge", "Ge", "La", "Ge", "Ge", "Ge", "Pd", "La", "Pd", "Pd", "Pd", "Pd", "Pd", "Ge", "Ge", "Ge", "Pd", "Pd", "Ge", "Ge", "Pd", "Ge", "La", "Ge", "Pd", "Ge", "Pd", "Ge", "Ge", "Ge", "Ge", "Ge", "Ge", "Ge", "Ge", "Ge", "Ge", "Ge", "Ge", "Ge", "Ge", "Ge", "Ge", "Ge", "Ge", "Ge", "Ge", "Ge", "Ge", "Ge", "Ge", "Ge", "Ge", "Ge", "Ge", "Ge", "Ge", "Ge", "Ge", "Ge", "Ge", "Ge", "Ge", "Ge", "Ge", "Ge", "Ge", "Ge", "Ge", "Ge", "Ge", "Ge", "Ge", "Ge", "Ge", "Ge", "Ge", "Ge", "Ge", "Ge", "Ge", "Ge", "Ge", "Ge", "Ge", "Ge", "Ge", "Ge", "Ge", "Ge", "Ge", "Ge", "Ge", "Ge", "Ge", "Ge", "Ge", "Ge", "Ge", "Ge", "Ge", "Ge", "Ge", "Ge", "Ge", "Ge", "Ge", "Pd", "Ge", "Ge", "Ge", "Pd", "Ge", "Pd", "Pd", "Ge", "Ge", "La", "Pd", "Ge", "Ge", "Ge", "Pd", "Pd", "Pd", "Pd", "Pd", "Pd", "Ge", "Ge", "Ge", "Ge", "La", "Pd", "Ge", "La", "Ge", "Pd", "Pd", "Pd", "Ge", "Pd", "Pd", "Pd", "Pd", "La", "La", "Pd", "Pd", "Pd", "Pd", "La", "La", "Pd", "Pd", "Pd", "Pd", "Pd", "Pd", "Pd", "Pd", "Pd", "Pd", "La", "La", "Pd", "Pd", "Pd", "Pd", "Pd", "Pd", "Pd", "Pd"], "cartesian_positions_angstrom": [[-3.356, 3.866, -18.041], [-9.307, 6.643, -17.873], [-1.547, 6.672, -17.792], [-7.574, 9.239, -17.65], [-0.559, 2.385, -17.672], [1.8, 3.789, -17.624], [-4.91, 9.438, -17.528], [1.012, 6.64, -17.608], [-4.123, 6.718, -17.352], [-6.561, 5.362, -17.302], [-0.406, 4.64, -16.768], [-6.352, 7.667, -16.317], [3.316, 5.696, -15.755], [1.244, 2.606, -15.436], [-4.723, 5.102, -15.383], [-4.056, 2.134, -15.466], [-2.293, 5.768, -15.368], [-3.322, 8.734, -15.157], [-1.579, 2.966, -15.09], [-8.282, 8.556, -14.88], [0.52, 4.842, -14.485], [-9.572, 6.281, -14.087], [-6.543, 6.375, -14.17], [-6.868, 10.049, -13.36], [-2.505, 1.314, -13.279], [-1.831, 4.648, -13.186], [-0.993, 7.131, -13.198], [-3.94, 6.001, -12.986], [-5.21, 3.936, -12.818], [-8.049, 5.025, -12.534], [2.803, 4.714, -12.59], [-8.555, 7.984, -12.292], [0.242, 2.099, -12.414], [-5.706, 7.972, -12.331], [-3.16, 8.484, -11.936], [0.37, 5.012, -11.909], [-3.14, 3.294, -11.629], [3.803, 5.556, -10.308], [-3.914, 5.392, -10.168], [-9.987, 7.04, -10.089], [-8.027, 5.611, -10.048], [-5.921, 6.911, -10.041], [-2.117, 7.126, -10.127], [-1.979, 1.729, -9.991], [0.022, 6.006, -9.759], [-8.045, 9.95, -8.123], [-6.034, 8.47, -8.087], [-10.036, 8.494, -8.063], [-8.042, 4.21, -8.023], [-4.027, 4.22, -7.995], [-2.042, 8.484, -8.039], [0.041, 4.3, -8.001], [-1.963, 2.927, -7.907], [-6.02, 7.095, -6.02], [-2.007, 7.095, -6.02], [-10.033, 7.095, -6.02], [-2.007, 1.419, -6.02], [-8.027, 5.676, -6.02], [-4.013, 5.676, -6.02], [0.0, 0.0, -6.02], [0.0, 5.676, -6.02], [-8.027, 4.257, -4.013], [-4.013, 4.257, -4.013], [-8.027, 9.932, -4.013], [0.0, 4.257, -4.013], [-6.02, 8.514, -4.013], [-6.02, 2.838, -4.013], [2.007, 2.838, -4.013], [-2.007, 2.838, -4.013], [-6.02, 7.095, -2.007], [-2.007, 7.095, -2.007], [-10.033, 7.095, -2.007], [-2.007, 1.419, -2.007], [-8.027, 5.676, -2.007], [-4.013, 5.676, -2.007], [0.0, 0.0, -2.007], [0.0, 5.676, -2.007], [-8.027, 4.257, 0.0], [-4.013, 4.257, 0.0], [-8.027, 9.932, 0.0], [0.0, 4.257, 0.0], [-6.02, 8.514, 0.0], [-6.02, 2.838, 0.0], [2.007, 2.838, 0.0], [-2.007, 2.838, 0.0], [-6.02, 7.095, 2.007], [-2.007, 7.095, 2.007], [-10.033, 7.095, 2.007], [-2.007, 1.419, 2.007], [-8.027, 5.676, 2.007], [-4.013, 5.676, 2.007], [0.0, 0.0, 2.007], [0.0, 5.676, 2.007], [-8.027, 4.257, 4.013], [-4.013, 4.257, 4.013], [-8.027, 9.932, 4.013], [0.0, 4.257, 4.013], [-6.02, 8.514, 4.013], [-6.02, 2.838, 4.013], [2.007, 2.838, 4.013], [-2.007, 2.838, 4.013], [-6.02, 7.095, 6.02], [-2.007, 7.095, 6.02], [-10.033, 7.095, 6.02], [-2.007, 1.419, 6.02], [-8.027, 5.676, 6.02], [-4.013, 5.676, 6.02], [0.0, 0.0, 6.02], [0.0, 5.676, 6.02], [-8.015, 9.819, 7.978], [-4.319, 10.076, 8.024], [-3.856, 4.429, 8.11], [-0.009, 4.29, 8.094], [-1.976, 2.758, 8.208], [-2.12, 9.264, 8.718], [2.002, 2.71, 8.129], [-8.62, 6.356, 9.483], [-1.884, 6.87, 8.517], [-6.009, 8.279, 8.159], [3.891, 5.546, 9.988], [-4.022, 6.354, 9.708], [1.329, 4.708, 10.216], [-0.078, 6.673, 10.207], [-10.708, 7.455, 10.432], [-1.711, 1.75, 10.475], [-5.606, 11.009, 11.66], [-2.201, 9.527, 11.175], [-6.535, 7.756, 11.156], [-2.29, 6.97, 11.496], [-0.1, 3.365, 11.69], [-2.34, 4.495, 11.802], [-8.933, 10.046, 12.119], [-4.206, 9.036, 12.619], [-4.644, 5.527, 12.028], [0.022, 8.365, 12.084], [1.518, 6.146, 12.889], [-9.046, 7.608, 12.708], [-6.813, 9.628, 13.578], [-4.579, 11.167, 14.109], [-0.869, 6.538, 13.836], [-4.916, 7.024, 14.011], [0.554, 4.17, 14.02], [4.314, 6.751, 14.127], [-2.84, 5.14, 14.262], [-2.573, 2.646, 14.222], [-1.869, 9.476, 14.326], [-8.237, 8.157, 15.028], [1.7, 3.23, 16.061], [-6.785, 6.339, 15.905], [-0.991, 3.581, 15.961], [-4.223, 5.871, 16.341], [-1.951, 7.083, 16.144], [-9.57, 6.186, 16.298], [-3.669, 3.303, 16.345], [-7.817, 10.19, 16.306], [0.985, 6.04, 16.631], [-5.12, 8.969, 16.584], [-6.033, 4.065, 17.225], [0.029, 1.345, 17.132], [-3.277, 7.76, 18.517], [2.816, 5.018, 18.633], [-8.633, 7.952, 18.744], [-2.492, 5.01, 18.901], [-6.615, 11.084, 18.748], [-0.635, 7.945, 18.642], [-5.563, 6.408, 18.479], [0.476, 3.539, 18.598], [-3.956, 10.867, 18.624], [2.069, 7.947, 18.582], [-5.487, 8.843, 19.686], [0.603, 5.918, 19.79], [-6.875, 6.832, 20.906], [-0.824, 3.955, 21.097], [3.895, 6.915, 20.926], [-2.156, 9.663, 20.771], [1.831, 3.989, 21.084], [-4.222, 6.844, 20.932], [-5.194, 11.141, 21.092], [0.786, 8.27, 20.978], [-7.575, 9.829, 21.108], [-1.528, 6.855, 21.062], [-8.877, 7.873, 22.463], [-3.034, 4.892, 22.254]]}}, {"contact_face": "(10-11)", "contact_strains_percent": [6.2, -6.4], "area_angstrom2": 68.3, "formula": "Ge75La11Pd39", "electron_barrier_eV": 0.68, "hole_barrier_eV": -0.02, "interface_energy_J_per_m2": -0.67, "rough_electron_barriers_at_the_semiconductors_upper_and_lower_faces_from_the_field_in_its_middle_eV": [0.49, 0.87], "depth_of_the_deepest_atom_whose_bonding_differs_from_the_bulks_angstrom": 3.9, "k_mesh": [6, 2, 1], "largest_force_eV_per_angstrom": 0.117, "relaxation_settled": true, "thickest_mixed_layer_angstrom": 7.2, "contact_atoms": 50, "contact_atoms_over_3.6_angstrom_from_the_semiconductors": 11, "structure_from_the_learned_potential": {"lattice_angstrom": [[0.0, 5.676, 0.0], [-12.04, 0.0, 0.0], [4.011, -1.736, 37.647]], "species": ["Pd", "Ge", "Pd", "Ge", "La", "Ge", "Ge", "La", "Pd", "Ge", "Pd", "Pd", "Pd", "Ge", "Ge", "Ge", "Ge", "Pd", "Ge", "Ge", "La", "Pd", "Pd", "Ge", "Ge", "Ge", "Pd", "Ge", "Pd", "Pd", "Ge", "Ge", "Ge", "Ge", "Ge", "Ge", "Ge", "Ge", "Ge", "Ge", "Ge", "Ge", "Ge", "Ge", "Ge", "Ge", "Ge", "Ge", "Ge", "Ge", "Ge", "Ge", "Ge", "Ge", "Ge", "Ge", "Ge", "Ge", "Ge", "Ge", "Ge", "Ge", "Ge", "Ge", "Ge", "Ge", "Ge", "Ge", "Ge", "Ge", "Ge", "Ge", "Ge", "Ge", "Ge", "Ge", "Ge", "Ge", "Ge", "Ge", "Pd", "Ge", "Ge", "Pd", "Ge", "Ge", "Pd", "La", "La", "Ge", "Pd", "Pd", "Ge", "Ge", "Pd", "Ge", "Ge", "La", "Pd", "La", "Pd", "Pd", "Ge", "Pd", "Pd", "La", "La", "Pd", "Pd", "Pd", "Pd", "Pd", "Pd", "Pd", "Pd", "Pd", "Pd", "La", "La", "Pd", "Pd", "Pd", "Pd", "Pd", "Pd"], "cartesian_positions_angstrom": [[-9.214, 4.678, -15.815], [-4.167, 4.9, -15.537], [-11.968, 4.723, -15.43], [-2.044, 3.411, -15.169], [-4.811, 1.991, -14.632], [-1.848, 0.601, -14.872], [-7.707, 3.172, -14.384], [-10.619, 1.867, -14.75], [-5.816, 4.651, -13.483], [-9.371, 4.984, -13.421], [-7.637, 1.126, -12.742], [-1.951, 2.342, -12.954], [-3.234, 5.376, -12.839], [-11.968, 4.084, -12.987], [-7.483, 4.303, -11.678], [-5.179, 1.042, -11.756], [-4.215, 3.469, -11.616], [-11.518, 2.283, -11.345], [-8.958, 2.271, -10.984], [-1.049, 0.302, -11.841], [-10.341, 5.137, -10.426], [-1.909, 3.873, -10.576], [-7.295, 6.149, -9.896], [-5.479, 4.247, -9.426], [-4.566, 1.06, -9.328], [-11.56, 2.517, -8.807], [-9.184, 2.274, -8.394], [-8.166, 4.543, -8.181], [-3.303, 4.853, -8.295], [-1.234, 0.917, -9.493], [-12.733, 4.607, -8.136], [-2.529, 2.553, -8.174], [-6.577, 2.319, -8.232], [-2.007, 1.419, -6.02], [-10.033, 1.419, -6.02], [-6.02, 1.419, -6.02], [0.0, 0.0, -6.02], [-8.027, 0.0, -6.02], [-4.013, 0.0, -6.02], [0.0, 4.257, -4.013], [-8.027, 4.257, -4.013], [-4.013, 4.257, -4.013], [-10.033, 2.838, -4.013], [-6.02, 2.838, -4.013], [-2.007, 2.838, -4.013], [-10.033, 1.419, -2.007], [-6.02, 1.419, -2.007], [-2.007, 1.419, -2.007], [-8.027, 0.0, -2.007], [-4.013, 0.0, -2.007], [0.0, 0.0, -2.007], [-8.027, 4.257, 0.0], [-4.013, 4.257, 0.0], [0.0, 4.257, 0.0], [-6.02, 2.838, 0.0], [-2.007, 2.838, 0.0], [-10.033, 2.838, 0.0], [-6.02, 1.419, 2.007], [-2.007, 1.419, 2.007], [-10.033, 1.419, 2.007], [-4.013, 0.0, 2.007], [0.0, 0.0, 2.007], [-8.027, 0.0, 2.007], [-4.013, 4.257, 4.013], [0.0, 4.257, 4.013], [-8.027, 4.257, 4.013], [-2.007, 2.838, 4.013], [-10.033, 2.838, 4.013], [-6.02, 2.838, 4.013], [-2.007, 1.419, 6.02], [-10.033, 1.419, 6.02], [-6.02, 1.419, 6.02], [0.0, 0.0, 6.02], [-8.027, 0.0, 6.02], [-4.013, 0.0, 6.02], [-8.102, 4.309, 8.063], [-6.013, 2.83, 8.026], [-1.88, 2.735, 8.037], [-0.01, 4.478, 8.129], [-3.956, 4.178, 8.048], [-10.787, 4.612, 10.402], [-10.12, 2.842, 8.101], [-8.605, 0.152, 10.084], [-0.931, 0.894, 9.452], [-5.321, 1.593, 10.1], [-4.479, 4.904, 10.383], [-10.481, 1.739, 10.256], [-7.874, 3.014, 11.016], [-1.553, 3.888, 10.835], [-2.89, 1.133, 10.926], [-6.57, 5.671, 11.588], [-4.626, 3.02, 12.028], [1.158, 3.045, 12.413], [-2.594, 3.31, 13.578], [-6.574, 1.708, 13.716], [-6.666, 4.261, 13.694], [-0.736, 1.456, 13.416], [-9.623, 0.237, 13.46], [-0.504, 4.711, 13.812], [-3.895, 0.454, 14.071], [-8.951, 3.099, 14.135], [-4.669, 3.378, 14.922], [0.807, 3.029, 15.274], [-1.644, 2.734, 15.726], [-7.308, 5.57, 15.659], [-0.851, 5.717, 16.838], [-6.759, 2.723, 16.96], [-9.582, 4.332, 16.577], [-3.814, 1.459, 16.804], [-9.643, 1.436, 16.372], [-3.372, 4.394, 17.07], [0.364, 2.901, 17.746], [-5.605, 5.544, 17.935], [-2.096, 2.502, 18.579], [-8.175, 5.883, 18.265], [-10.789, 5.739, 18.625], [-4.628, 2.972, 19.133], [-3.544, 5.7, 19.947], [-9.574, 3.018, 19.577], [-0.669, 4.391, 20.018], [-6.68, 1.468, 20.091], [-0.262, 1.46, 20.272], [-6.794, 4.327, 20.079], [-2.543, 2.672, 21.331], [-9.0, 5.824, 20.878]]}, "structure_relaxed_in_r2scan": {"lattice_angstrom": [[0.0, 5.676, 0.0], [-12.04, 0.0, 0.0], [3.947, -1.748, 37.608]], "species": ["Pd", "Ge", "Pd", "Ge", "La", "Ge", "Ge", "La", "Pd", "Ge", "Pd", "Pd", "Pd", "Ge", "Ge", "Ge", "Ge", "Pd", "Ge", "Ge", "La", "Pd", "Pd", "Ge", "Ge", "Ge", "Pd", "Ge", "Pd", "Pd", "Ge", "Ge", "Ge", "Ge", "Ge", "Ge", "Ge", "Ge", "Ge", "Ge", "Ge", "Ge", "Ge", "Ge", "Ge", "Ge", "Ge", "Ge", "Ge", "Ge", "Ge", "Ge", "Ge", "Ge", "Ge", "Ge", "Ge", "Ge", "Ge", "Ge", "Ge", "Ge", "Ge", "Ge", "Ge", "Ge", "Ge", "Ge", "Ge", "Ge", "Ge", "Ge", "Ge", "Ge", "Ge", "Ge", "Ge", "Ge", "Ge", "Ge", "Pd", "Ge", "Ge", "Pd", "Ge", "Ge", "Pd", "La", "La", "Ge", "Pd", "Pd", "Ge", "Ge", "Pd", "Ge", "Ge", "La", "Pd", "La", "Pd", "Pd", "Ge", "Pd", "Pd", "La", "La", "Pd", "Pd", "Pd", "Pd", "Pd", "Pd", "Pd", "Pd", "Pd", "Pd", "La", "La", "Pd", "Pd", "Pd", "Pd", "Pd", "Pd"], "cartesian_positions_angstrom": [[-9.176, 4.577, -15.79], [-4.077, 4.896, -15.506], [-11.9, 4.69, -15.436], [-2.028, 3.377, -15.177], [-4.835, 1.976, -14.587], [-1.821, 0.549, -14.882], [-7.686, 3.188, -14.342], [-10.639, 1.859, -14.713], [-5.836, 4.653, -13.444], [-9.427, 4.971, -13.404], [-7.689, 1.101, -12.855], [-1.963, 2.339, -12.929], [-3.236, 5.27, -12.875], [-11.901, 4.15, -12.997], [-7.539, 4.33, -11.674], [-5.164, 0.982, -11.763], [-4.258, 3.419, -11.535], [-11.518, 2.37, -11.3], [-8.926, 2.286, -11.056], [-1.101, 0.292, -11.862], [-10.371, 5.208, -10.378], [-1.954, 3.91, -10.576], [-7.269, 6.169, -9.95], [-5.491, 4.279, -9.362], [-4.582, 1.166, -9.337], [-11.58, 2.558, -8.737], [-9.191, 2.265, -8.424], [-8.156, 4.57, -8.208], [-3.311, 4.924, -8.322], [-1.194, 0.943, -9.544], [-12.721, 4.665, -8.138], [-2.342, 2.637, -8.122], [-6.617, 2.303, -8.219], [-2.007, 1.419, -6.02], [-10.033, 1.419, -6.02], [-6.02, 1.419, -6.02], [0.0, 0.0, -6.02], [-8.027, 0.0, -6.02], [-4.013, 0.0, -6.02], [0.0, 4.257, -4.013], [-8.027, 4.257, -4.013], [-4.013, 4.257, -4.013], [-10.033, 2.838, -4.013], [-6.02, 2.838, -4.013], [-2.007, 2.838, -4.013], [-10.033, 1.419, -2.007], [-6.02, 1.419, -2.007], [-2.007, 1.419, -2.007], [-8.027, 0.0, -2.007], [-4.013, 0.0, -2.007], [0.0, 0.0, -2.007], [-8.027, 4.257, 0.0], [-4.013, 4.257, 0.0], [0.0, 4.257, 0.0], [-6.02, 2.838, 0.0], [-2.007, 2.838, 0.0], [-10.033, 2.838, 0.0], [-6.02, 1.419, 2.007], [-2.007, 1.419, 2.007], [-10.033, 1.419, 2.007], [-4.013, 0.0, 2.007], [0.0, 0.0, 2.007], [-8.027, 0.0, 2.007], [-4.013, 4.257, 4.013], [0.0, 4.257, 4.013], [-8.027, 4.257, 4.013], [-2.007, 2.838, 4.013], [-10.033, 2.838, 4.013], [-6.02, 2.838, 4.013], [-2.007, 1.419, 6.02], [-10.033, 1.419, 6.02], [-6.02, 1.419, 6.02], [0.0, 0.0, 6.02], [-8.027, 0.0, 6.02], [-4.013, 0.0, 6.02], [-8.076, 4.298, 8.056], [-5.999, 2.797, 8.05], [-1.9, 2.751, 8.03], [0.046, 4.396, 8.108], [-3.982, 4.167, 8.013], [-10.767, 4.646, 10.423], [-10.056, 2.81, 8.085], [-8.588, 0.212, 9.993], [-0.823, 0.839, 9.269], [-5.213, 1.77, 10.245], [-4.493, 4.946, 10.333], [-10.47, 1.755, 10.26], [-7.906, 3.032, 11.038], [-1.54, 3.888, 10.904], [-2.8, 1.148, 10.614], [-6.562, 5.734, 11.565], [-4.764, 3.332, 12.191], [1.129, 3.094, 12.418], [-2.596, 3.379, 13.643], [-6.582, 1.749, 13.758], [-6.697, 4.318, 13.683], [-0.778, 1.513, 13.44], [-9.6, 0.259, 13.472], [-0.517, 4.816, 13.818], [-3.91, 0.557, 13.882], [-8.969, 3.127, 14.13], [-4.704, 3.511, 15.006], [0.774, 2.992, 15.242], [-1.662, 2.84, 15.8], [-7.31, 5.56, 15.68], [-0.86, 5.741, 16.767], [-6.759, 2.76, 17.011], [-9.663, 4.381, 16.506], [-3.804, 1.473, 16.769], [-9.621, 1.461, 16.402], [-3.415, 4.412, 17.14], [0.363, 2.898, 17.74], [-5.609, 5.642, 17.956], [-2.09, 2.498, 18.589], [-8.204, 5.788, 18.249], [-10.816, 5.736, 18.595], [-4.6, 2.923, 19.192], [-3.549, 5.682, 19.937], [-9.57, 3.005, 19.538], [-0.66, 4.397, 20.021], [-6.758, 1.496, 20.014], [-0.246, 1.469, 20.275], [-6.763, 4.342, 20.074], [-2.529, 2.697, 21.351], [-9.016, 5.79, 20.846]]}}], "notes_on_the_results": {"notes": ["at hole barriers under 0.02 eV the Fermi level is inside r²SCAN's own valence band, whose holes may hold the barrier up", "in all of its cells the two crystals have mixed, so the interface isn't abrupt: the barrier there is that of the mixed layer found, and not of the contact's own crystal and face, and the interface energy includes the heat of that reaction, as far as this thin cell and short search let it go", "the search could add or remove atoms at the chemical potentials given, as if from a reservoir, and the interface energy includes what that gained; had the two crystals been their only source, with pure elements left over, the same cells would give −0.14 J/m², or less if those elements reacted in turn"]}, "run_times": ["structure search with the learned potential PET-MAD, 3 runs (125 to 183 atoms): 804 to 893 s each on 16 vCPUs (AMD EPYC).", "r²SCAN relaxation in our DFT code (183 atoms): 236 s on 60 vCPUs (AMD EPYC).", "r²SCAN single point in our DFT code (183 atoms): 375 s on 60 vCPUs (AMD EPYC).", "r²SCAN relaxation in our DFT code (125 atoms): 427 s on 16 vCPUs (Intel Xeon).", "r²SCAN single point in our DFT code (125 atoms): 157 s on 16 vCPUs (AMD EPYC)."]}